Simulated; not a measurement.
{"step": "Al(CH3)* + H* → Al* + CH4*", "face": "Ru(10-11)", "about": "Part of a network of reactions for the thermal atomic layer deposition of Ru on itself. The slab was cut from the crystal at rev-vdW-DF2's lattice (a = 2.711, c = 4.276 Å), and is 6.5 Å thick, with its lowest 50% of atoms held. In rev-vdW-DF2 its surface energy is 10% above that of the lowest face that was tried, (0001). In rev-vdW-DF2's tests of this slab with Cl, CO and an adatom, a finer k-mesh than the energies' moved an energy of adsorption by up to 0.02 eV (1.0%), a wider cell (where the site was the same) by 0.008 eV (0.4%), and more held layers by 0.09 eV (4.8%), where the percentages are of those energies' mean size.", "method": "Plane-wave PAW DFT in our DFT code. rev-vdW-DF2 made the structures and vibrations, from starts that learned potentials proposed, and r²SCAN+rVV10, optB88-vdW and RPBE are single points on those structures. optB88-vdW is close kin to rev-vdW-DF2, so their agreement shows little, and RPBE has no dispersion, so it binds large fragments too weakly. A star marks what is adsorbed. Each fragment is alone in its cell on a clean face, where a film that grows is crowded and rough. Energies are electronic, with no zero-point energy unless they say so. The slab is Ru56, with its lowest 28 atoms held, in a cell of 0.93 nm² by 25 Å, with a dipole correction. Its k-mesh is 2×2 shifted for structures and 3×3 for energies, which are extrapolated from a Gaussian smearing of 0.2 eV. Each energy had a search for lower electronic states. rev-vdW-DF2's also tested for a magnet, and the other methods have spin only where it found one. Wavenumbers are with the slab held still, so by the reduced mass the stretch of a bond to one of its atoms is too low, by up to about half where that atom is much the lighter. Reactants and products are each at their lowest found, and apart, from runs that aren't among those timed here. Atoms count as bonded within 1.22 times the sum of their covalent radii plus 0.1 Å, and hollows of different stacking aren't told apart.", "search": "The learned potential PET-MAD began 18 scans and 40 guesses with the bonds half made, and refined the lowest, which it also tried at 24 other places. Another learned potential climbed from 32 copies of the lowest tops. DFT tried 4 of the lowest paths, and a lower one may exist. Moves between sites and conformers are taken to be faster than the step. One calculator jumped between all these structures, which is the likely cause of any warning on its trajectory's energy.", "known_errors": ["Against 15 barriers of small molecules on Ru, Rh, Ir and NiAl, derived from measurements (three are those of functionals that match molecular beams, one of them RPBE), the mean absolute error was 0.41 eV (46% of the mean size) in rev-vdW-DF2, 0.50 (55%) in r²SCAN+rVV10, 0.35 (39%) in optB88-vdW and 0.16 (18%) in RPBE. On average rev-vdW-DF2 put the 7 from the gas 0.56 eV (77%) too low, the 5 splittings on the surface 0.29 eV (31%) too low and the 3 recombinations 0.28 eV (22%) too high. In rev-vdW-DF2, 29 differences between them of over 0.2 eV (0.87 on average) were 58% off, and 86% had the right sign. So rev-vdW-DF2 missed our pass mark (0.2 eV and 25%, with differences under 50% off and 85% right in sign). RPBE met it. Trends between faces are barely tested. No measured case had a halogen, a precursor or a large ligand, or was on Mo or a silicide.", "In all 26 whole reactions that were checked against tabulated enthalpies (of metal halides, carbonyls and RuO₄), all four methods put the way from the gaseous precursor to the film too far uphill, by a mean 1.6 to 1.9 eV a molecule (47% to 57% of the mean size). Their spread doesn't show this error, and how it's shared among the steps is unknown.", "A random 162 steps were searched again on PET-MAD alone, about three times as hard and from another seed. In rev-vdW-DF2 its top was over 0.1 eV lower (about 14% of a typical barrier) in 24, and that much higher in 11. Only 10 of the lower ones were converged saddles that lead to the products, and those were at most 0.5 eV lower.", "As a test of the program alone, VASP made r²SCAN+rVV10 single points on the same structures for 1099 steps of smaller fragments without spin. Its barriers differed from our DFT code's by a mean 0.004 eV (0.6% of their mean size), and by at most 0.03."], "outcome": "The top is a saddle that was converged on DFT's forces, with a negative curvature along its mode. DFT relaxations from its two sides gave the structures before and after it. Those could stop at 0.05 eV/Å, so either may be a shelf and no true minimum.", "reaction_energy_eV": {"rev-vdW-DF2": 0.49, "r²SCAN+rVV10": 0.56, "optB88-vdW": 0.45, "RPBE": 0.58, "range": "0.13 eV, 25% of their mean size (0.11 eV without RPBE)", "signs": "agree"}, "in_rev-vdW-DF2": {"apart": {"Al(CH3)*": "Al to 4 Ru", "H*": "H to 3 Ru", "Al*": "Al to 4 Ru", "CH4*": "no bond to the slab"}, "along_the_path": {"before": {"eV_against_the_top_on_the_structures_mesh": -1.66, "parting_Al1–C2_Å": 1.96, "forming_C2–H6_Å": 3.75, "bonded": "Al to 4 Ru; H to 3 Ru"}, "top": {"eV_against_the_top_on_the_structures_mesh": 0.0, "parting_Al1–C2_Å": 2.16, "forming_C2–H6_Å": 1.48, "bonded": "Al to 4 Ru; H to 1 Ru"}, "after": {"eV_against_the_top_on_the_structures_mesh": -1.13, "parting_Al1–C2_Å": 3.46, "forming_C2–H6_Å": 1.1, "bonded": "Al to 4 Ru"}}, "at_the_top": {"bonds_to_the_slab_Å": {"Al1–Ru(s)": [2.52, 2.52, 2.54, 2.56], "H6–Ru(s)": [2.01]}, "own_bonds_Å": {"Al1–C2": 2.16, "C2–H3": 1.11, "C2–H4": 1.1, "C2–H5": 1.1, "Al1–H6": 1.79}, "bader_charge_e": 1.24, "bader_charges_e": {"Al1": 1.66, "C2": -0.5, "H3": 0.03, "H4": 0.05, "H5": 0.05, "H6": -0.04}, "work_function_eV": {"clean": 5.2, "with_it": 4.49}, "d_band_centre_of_the_bonded_atoms_when_clean_eV": -1.38, "largest_move_of_a_slab_atom_Å": 0.08, "structure_Å": "Al1 0.00 0.00 1.49; C2 0.98 -0.94 3.17; H3 0.32 -0.31 3.81; H4 2.02 -0.70 3.42; H5 0.74 -1.99 3.40; H6 1.28 -1.22 1.74; Ru(s) 1.18 1.37 -0.27; Ru(s) 1.18 -1.38 -0.26; Ru(s) -1.56 1.40 0.05; Ru(s) -1.56 -1.41 0.03"}}, "run_times": ["a search for a fragment's poses with the learned potential PET-MAD (61 atoms): 170 s on 16 vCPUs (AMD EPYC).", "a search for a step's saddles with the learned potential PET-MAD (62 atoms): 1,227 s on 16 vCPUs (Intel Xeon).", "rev-vdW-DF2 search for a saddle and its ends in our DFT code, with the learned potential PET-MAD choosing the steps, 2 runs (62 atoms): 1,852 to 3,160 s each on 16 vCPUs (AMD EPYC, Intel Xeon).", "rev-vdW-DF2 relaxation of a slab in our DFT code (56 atoms): 27 s on 16 vCPUs (AMD EPYC).", "rev-vdW-DF2 single point on a slab in our DFT code, with a search for lower electronic states, 3 runs (56 to 62 atoms): 19 to 676 s each on 16 vCPUs (AMD EPYC, Intel Xeon).", "r²SCAN+rVV10 single point on a slab in our DFT code, with a search for lower electronic states, 2 runs (56 to 62 atoms): 107 to 215 s each on 16 vCPUs (AMD EPYC).", "optB88-vdW single point on a slab in our DFT code, with a search for lower electronic states, 2 runs (56 to 62 atoms): 68 to 79 s each on 16 vCPUs (Intel Xeon).", "RPBE single point on a slab in our DFT code, with a search for lower electronic states, 2 runs (56 to 62 atoms): 29 to 44 s each on 16 vCPUs (AMD EPYC).", "searches for saddles and their ends with a learned potential, and not DFT (62 atoms): 17 s on one shared H100.", "rev-vdW-DF2 force constants of an adsorbate by finite differences in our DFT code (62 atoms): 573 s on 16 vCPUs (AMD EPYC)."]}